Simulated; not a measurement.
{"formula": "LaAg2Ga2", "space_group": "I4/mmm", "property": "optical response and colour of a metal", "method": {"name": "r²SCAN", "program": "dft", "known_error": "In our tests on 21 metals, its reflectance near 633 nm missed the measured one by 4 percentage points in the median, but by 19 to 28 in copper, TiN and AuAl₂, and in an earlier test by 38 in VN."}, "notes": ["The spectrum is that of independent particles, without local fields or spin–orbit coupling. The free electrons' damping isn't calculated, but taken as 0.1 eV. The transitions between bands are smeared by 0.1 eV, and their lifetimes, which would smooth peaks and dips, are left out.", "A reflectance is a flat surface's at normal incidence, and the colour is that of its mirror reflection in daylight. They and ε are means over polarisations. The film is free-standing and has that mean ε, and the sunlight is AM1.5G. The sphere is far smaller than the wavelength, and a value for a range is a mean over photon energy.", "r²SCAN puts the filled d bands of Ag too high, so any transitions from them begin too low, in a true metal by some tenths of an eV. r²SCAN misplaces the f levels of La, so the transitions from or to them are unreliable.", "The lowest plasmon is taken as the first energy at which ε₁ rises through zero with an ε₂ under 2, or under 5 if that zero is sharp. The strongest peak of energy loss can lie far higher. Over 8 eV ε₁ often grazes zero, so the plasmon can be many eV wide, and another zero could have counted. Its energy hasn't been tested against measurement."], "structure": {"cell": {"a": 4.492, "c": 10.436}, "sites": [["La", "2a", 0, 0, 0], ["Ag", "4d", 0, 0.5, 0.25], ["Ga", "4e", 0, 0, 0.3829]], "relaxed_in": "r²SCAN", "starting_structure": "a calculated one from the Alexandria database"}, "values": {"unscreened_plasma_energy_of_free_electrons_eV": 5.48, "least_unscreened_plasma_energy_over_polarisations_eV": 4.93, "polarisation_of_plasmon_and_onset": "along c", "lowest_plasmon_eV": 12.09, "interband_onset_eV": null, "reflectance_percent": {"450 nm": 47, "550 nm": 53, "633 nm": 57, "650 nm": 58}, "permittivity_at_633_nm": {"ε1": -4.3, "ε2": 12}, "interband_ε2": {"0.5 eV": 37, "0.75 eV": 35, "1 eV": 28, "1.25 eV": 17, "1.5 eV": 13, "2 eV": 12, "3 eV": 6.6, "5 eV": 10}, "plasmonic_quality_−ε1/ε2_at_633_nm": 0.34, "colour_CIELAB": {"L*": 78, "a*": -1, "b*": 6, "C*": 6}, "sunlight_absorbed_by_an_opaque_piece_percent": 38, "daylight_through_a_10_nm_film_percent": 34, "width_of_hyperbolic_range_eV": 0.0, "absorption_of_a_small_sphere_in_water_um2_per_um3": {"400 to 700 nm": 26, "700 to 1350 nm": 6.0}, "mean_interband_ε2_from_800_to_2500_nm": 25}, "ground_state": {"method": "r²SCAN", "program": "dft", "energy_above_hull_meV_per_atom": 33, "magnetic_order": "none"}, "notes_on_the_results": {"notes": ["The free electrons' plasma energy is 5.48 eV (4.9 across c and 6.4 along c). The plasmon is given for light polarised along c, where the crystal conducts best. That polarisation's ε₁ first rises through zero at 3.76 eV, but with an ε₂ of 6.3 that is too damped to count as a plasmon. The lowest zero that is sharp, or has little loss, is the plasmon at 12.09 eV.", "Up to 8 eV, the mean ε₂ of the transitions between bands has a local peak of 10 at 4.9 eV. For light polarised along c, the ε₂ of the transitions between bands is already over 1 at 0.3 eV, the lowest energy that is looked at, so no onset is given. A clear window, in which it stays under 1 just above the plasmon, is looked for only where the plasmon lies under 5 eV.", "At 633 nm, by axis, ε is −2.6 + 15i across c and −7.6 + 7.5i along c. Depending on the polarisation, it reflects 53% across c and 65% along c, a contrast of 12 points.", "Between 0.5 and 5 eV, a small sphere of it in water absorbs with its most prominent peak at 2.96 eV, where its cross-section for each volume is 42 μm² per μm³ and ε is −1.1 + 6.5i for the polarisation that absorbs most. By 5 eV that cross-section has risen further, to 51. The sphere's plasmon needs ε₁ near −3.5 and a small ε₂.", "From 4.11 eV to 4.88 eV, ε₁ is negative for one polarisation and positive for another, and that is the widest of several such stretches. But to count as hyperbolic it has to be larger in size than ε₂ in both, and no such range is 0.05 eV wide. Within that stretch it comes nearest at 4.82 eV, where ε is 0.69 + 12i across c and −0.39 + 6.9i along c."]}, "run_times": {"this_property": ["r²SCAN single point with independent-particle optics (5 atoms, 600 k-points, 82 bands, k·p interpolation between the k-points): 54 s on 4 vCPUs (AMD EPYC)."]}}